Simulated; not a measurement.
{"formula": "Sr3Rh2Ga", "space_group": "Pnma", "property": "relaxed structure and formation energy", "method": {"name": "r²SCAN", "program": "dft", "known_error": "On alloys and other crystals with few anions or none in our tests, it missed measured formation enthalpies by 0.05 eV per atom and volumes by 1.5% on average. Its competing phases and elements may have used any of our builds. Put on one zero, their energies agreed within 0.13 meV per atom in nine of ten, but about one magnetic run in fifty ended in another state."}, "notes": ["A learned potential took the relaxation's first steps, and DFT finished it. No distortion of lower symmetry was looked for, except any that an order of spins or orbitals brings, so the crystal may be unstable against one.", "The hull is built from a list of measured and predicted phases of these elements, in the same method. Most of those were relaxed by a learned potential and then loosely by DFT, which in a few left the potential's cell as it was.", "In our tests the cohesive energies of 22 transition metals missed by 0.4 eV per atom on average, and a compound carries its elements' errors in proportion.", "The states at the Fermi level are averaged over about 0.1 eV.", "A label such as Sr1 counts that element's sites, in the structure's order.", "The formation energy is relative to fcc Sr (ferromagnetic in r²SCAN, unlike the real metal; the moments lower that metal by about 8 meV per Sr atom), fcc Rh and α-Ga.", "Our list of phases has no other structure of this formula, so none was compared."], "structure": {"cell": {"a": 12.129, "b": 4.328, "c": 12.663}, "sites": [["Sr", "4c", 0.0709, 0.25, 0.1145], ["Sr", "4c", 0.1833, 0.25, 0.8085], ["Sr", "4c", 0.3777, 0.25, 0.0534], ["Rh", "4c", 0.2973, 0.25, 0.4759], ["Rh", "4c", 0.4473, 0.25, 0.814], ["Ga", "4c", 0.1331, 0.25, 0.3629]], "relaxed_in": "r²SCAN", "before_relaxation": {"source": "a calculated one from the Alexandria database", "space_group": "Pnma", "cell": {"a": 12.12, "b": 4.415, "c": 12.536}, "sites": [["Sr", "4c", 0.0657, 0.25, 0.1155], ["Sr", "4c", 0.186, 0.25, 0.8075], ["Sr", "4c", 0.3768, 0.25, 0.0559], ["Rh", "4c", 0.2998, 0.25, 0.4793], ["Rh", "4c", 0.4482, 0.25, 0.8151], ["Ga", "4c", 0.1321, 0.25, 0.3651]]}}, "values": {"formation_energy_eV_per_atom": -0.395, "energy_above_hull_meV_per_atom": 63, "cohesive_energy_eV_per_atom": 3.58, "band_gap_eV": 0.0, "states_at_fermi_level_per_eV_per_atom": 0.54, "unenhanced_sommerfeld_coefficient_mJ_per_K2_per_mol_of_atoms": 1.28, "density_g_per_cm3": 5.38, "volume_Å3_per_atom": 27.7, "magnetic_order": "none", "dimensions_of_bonding": 3, "is_polar": false, "nearest_neighbours_Å": {"Rh–Ga": 2.45, "Sr–Rh": 3.04}, "neighbours": {"Sr1": "5 Rh (2 at 3.21, 2 at 3.33 and 1 at 3.51 Å), 1 Ga at 3.24 Å and 6 Sr at 3.80 to 4.11 Å", "Sr2": "4 Rh (2 at 3.04, 1 at 3.20 and 1 at 3.26 Å), 2 Ga at 3.18 Å and 5 Sr (2 at 3.89, 1 at 3.90 and 2 at 3.96 Å)", "Sr3": "5 Rh (1 at 3.15, 2 at 3.19 and 2 at 3.47 Å), 3 Ga (2 at 3.24 and 1 at 3.27 Å) and 6 Sr at 3.80 to 3.96 Å", "Rh1": "1 Ga at 2.45 Å and 7 Sr at 3.04 to 3.51 Å", "Rh2": "2 Ga at 2.45 Å (124° apart) and 7 Sr at 3.15 to 3.47 Å", "Ga": "3 Rh at 2.45 Å and 6 Sr (2 at 3.18, 3 at 3.24 and 1 at 3.27 Å)"}, "lowest_mixture_of_other_formulas": [{"formula": "Sr2Rh2Ga", "space_group": "C2/c", "share_of_atoms": 0.667, "formation_energy_eV_per_atom": -0.53, "structure_is_from": "OQMD"}, {"formula": "Sr6Rh", "space_group": "Pnma", "share_of_atoms": 0.233, "formation_energy_eV_per_atom": -0.149, "structure_is_from": "Alexandria"}, {"formula": "SrRhGa", "space_group": "P4/nmm", "share_of_atoms": 0.1, "formation_energy_eV_per_atom": -0.699, "structure_is_from": "OQMD"}], "energy_above_that_mixture_meV_per_atom": 63}, "notes_on_the_results": {"notes": ["No lower state came from starting with parallel or opposed spins."]}, "run_times": {"relaxation_and_ground_state": ["The learned potential PET-MAD, first guess at the structure, which DFT may not use (24 atoms): 15 s on 4 vCPUs (AMD EPYC).", "r²SCAN single point, 2 runs (24 atoms): 51 s (48 k-points, light settings) and 78 s (20 k-points, spin-polarised) on 4 vCPUs (Intel Xeon).", "r²SCAN single point, 9 runs: from 19 s (24 atoms, 48 k-points, spin-polarised, light settings) to 68 s (48 atoms, 24 k-points, spin-polarised, light settings) on 16 vCPUs (Intel Xeon), summing to 6.0 min.", "r²SCAN relaxation (24 atoms, 81 k-points, 5 steps): 29 s on 16 vCPUs (Intel Xeon).", "r²SCAN single point with band energies (24 atoms, 84 k-points, bands at 74 k-points): 41 s on 16 vCPUs (Intel Xeon).", "Together these used 2.1 vCPU-hours."]}}